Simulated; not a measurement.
{"step": "Rh(Me-amd)(CO)2* + O* → Rh(CH3NC(CH3)NCH2)(CO)2* + OH*", "covered_by": "O*, 16 in the cell, or 10.2 a nm²", "abbreviations": {"Me-amd": "N,N'-dimethylacetamidinate, C4H9N2"}, "face": "Rh(111)", "about": "Part of a network of reactions for the thermal atomic layer deposition of Rh on itself. The slab was cut from the crystal at rev-vdW-DF2's lattice (a = 3.811 Å), and is 6.6 Å thick, with its lowest 50% of atoms held. In rev-vdW-DF2's tests of this slab with Cl, CO and an adatom, a finer k-mesh than the energies' moved an energy of adsorption by up to 0.01 eV (0.6%), a wider cell (where the site was the same) by 0.04 eV (2.1%), and more held layers by 0.06 eV (3.0%), where the percentages are of those energies' mean size. The clean slab has no moment in rev-vdW-DF2, but r²SCAN+rVV10 has a magnetic state that is 3 meV an atom lower, which isn't used.", "method": "Plane-wave PAW DFT in our DFT code. rev-vdW-DF2 made the structures and vibrations, from starts that learned potentials proposed, and r²SCAN+rVV10, optB88-vdW and RPBE are single points on those structures. optB88-vdW is close kin to rev-vdW-DF2, so their agreement shows little. RPBE has no dispersion, so it binds large fragments too weakly, to the slab and to each other. A star marks what is adsorbed. Energies are electronic, with no zero-point energy unless they say so. PET-MAD ran with D3 dispersion. The slab is Rh100, with its lowest 50 atoms held, in a cell of 1.57 nm² by 25 Å, with a dipole correction. Its k-mesh is 2×2 shifted for structures and 3×3 for energies, which are extrapolated from a Gaussian smearing of 0.2 eV. Each energy had a search for lower electronic states. rev-vdW-DF2's also tested for a magnet, and the other methods have spin only where it found one. In a bond or a structure the slab's atoms are marked (s) and the layer's (l), and z is from the slab's highest atom under the layer alone. Atoms count as bonded within 1.22 times the sum of their covalent radii plus 0.1 Å, and hollows of different stacking aren't told apart. Wavenumbers are with the slab held still, so by the reduced mass the stretch of a bond to one of its atoms is too low, by up to about half where that atom is much the lighter. The layer is held still too, so the stretch of a heavy atom's bond to one of its light atoms can be several times too low. The layer's copies are spectators, and whatever the equation names is added to them. Every structure has that same count, which stay whole on the slab but are arranged anew, and its energy is taken against the layer alone, as its own search arranged it, which needn't be the lowest way. What is added can squeeze the spectators into the rest of a small cell, which can cost more than on a wide face at this coverage. Only a metal atom that is added, bare or in a complex, may bond to spectators, and not if one of its ligands is their like. Any other bond to one counts as another species, and so as another step. Whether such a layer would form, or last at a process's temperature, isn't tested here. Each reactant and product is at its lowest found, in a cell of its own with the whole layer. But Rh(Me-amd)(CO)2* was sought by landing the free molecule, so a lower form may lie behind a barrier. A path may pass through such a form, and the values still count from the given one.", "the_layer_alone_in_rev-vdW-DF2": {"copies_by_their_bonds": {"O to 3 Rh": 16}}, "search": "The learned potential PET-MAD began 18 scans and 40 guesses with the bonds half made, tried tops in 64 further arrangements of the spectators, and refined the lowest. DFT tried 3 of its lowest paths, and a lower one may exist. Moves between sites, of the spectators too, are taken to be faster than the step.", "known_errors": ["Against 15 barriers of small molecules on Ru, Rh, Ir and NiAl, derived from measurements (three are those of functionals that match molecular beams, one of them RPBE), the mean absolute error was 0.41 eV (46% of the mean size) in rev-vdW-DF2, 0.50 (55%) in r²SCAN+rVV10, 0.35 (39%) in optB88-vdW and 0.16 (18%) in RPBE. On average rev-vdW-DF2 put the 7 from the gas 0.56 eV (77%) too low, the 5 splittings on the surface 0.29 eV (31%) too low and the 3 recombinations 0.28 eV (22%) too high. In rev-vdW-DF2, 29 differences between them of over 0.2 eV (0.87 on average) were 58% off, and 86% had the right sign. So rev-vdW-DF2 missed our pass mark (0.2 eV and 25%, with differences under 50% off and 85% right in sign). RPBE met it. Trends between faces are barely tested. No measured case had a halogen, a precursor or a large ligand, or was on Mo or a silicide.", "In all 26 whole reactions that were checked against tabulated enthalpies (of metal halides, carbonyls and RuO₄), all four methods put the way from the gaseous precursor to the film too far uphill, by a mean 1.6 to 1.9 eV a molecule (47% to 57% of the mean size). Their spread doesn't show this error, and how it's shared among the steps is unknown.", "That check is of clean faces. Among spectators only two values were checked, water's binding among O on Ru and CO's barrier to burning among O on Rh (with 0.44 of a layer, against the measured 0.5), and the mean absolute error was 0.18 eV (20% of the mean size) in rev-vdW-DF2, 0.33 (37%) in r²SCAN+rVV10, 0.18 (21%) in optB88-vdW and 0.27 (30%) in RPBE. These are too few for a pass.", "A lower arrangement may exist. A fragment that is no step's reactant has seldom had such a start.", "Of 161 random states and tops on covered faces, a search twice as long from another seed found one lower by over 0.1 eV for 29 (18%), by 1.12 eV at most, and only a higher one for 25. It found one for 1 of the 2 that had none.", "In 14 random cases with no spin in the narrower cells, VASP's r²SCAN+rVV10 gave the saddles' heights over their two ends within 0.008 eV of this program's on average (1.0% of their mean size), and 0.04 eV at worst."], "outcome": "The top is a saddle that was converged on DFT's forces, with a negative curvature along its mode. DFT relaxations from its two sides gave the structures before and after it. Those could stop at 0.05 eV/Å, so either may be a shelf and no true minimum.", "top_above_the_reactants_eV": {"covered": {"rev-vdW-DF2": 1.28, "r²SCAN+rVV10": 1.95, "optB88-vdW": 1.18, "RPBE": 0.03, "range": "1.92 eV, 173% of their mean size (0.77 eV without RPBE)"}, "clean": {"rev-vdW-DF2": 1.25, "r²SCAN+rVV10": 1.44, "optB88-vdW": 1.28, "RPBE": 1.35}}, "rise_of_the_top_from_the_clean_face_eV": {"rev-vdW-DF2": 2.72, "r²SCAN+rVV10": 2.96, "optB88-vdW": 2.42, "RPBE": 1.86, "range": "1.10 eV, 44% of their mean size (0.54 eV without RPBE)", "signs": "agree"}, "rates": {"about": "By transition-state theory, at kT/h over the highest in free energy of the top and the two sides, with no tunnelling, diffusion or count of equivalent paths. Where two fragments meet, a constant is per site, and is to be multiplied by both coverages. The adsorbate's atoms vibrate harmonically on a rigid slab, with imaginary modes and those under 50 cm⁻¹ raised to that, which understates the entropy of what is loosely bound. They leave out the layer's own vibrations and the entropy of its arrangements. The products apart have no energy here, so no rise to them is counted.", "°C": [200, 300, 400], "forward": {"rev-vdW-DF2_zero_point_change_to_the_top_eV": -0.18, "rev-vdW-DF2_prefactor_over_the_top_at_300_°C_per_s": "2.8e+14", "log10_rate_constant_per_s": {"rev-vdW-DF2": [2.6, 4.7, 6.2], "r²SCAN+rVV10": [-4.6, -1.2, 1.2], "optB88-vdW": [3.6, 5.6, 7.0], "RPBE": [13.0, 13.1, 13.1], "range": [17.6, 14.3, 11.9], "range_without_RPBE": [8.2, 6.8, 5.8]}}}, "in_rev-vdW-DF2": {"apart": {"Rh(Me-amd)(CO)2*": "Rh to 3 Rh; N to 1 Rh; C to 1 Rh", "O*": "O to 3 Rh"}, "along_the_path": {"before": {"eV_against_the_top_on_the_structures_mesh": -0.43, "parting_C13–H15_Å": 1.11, "forming_H15–O21_Å": 2.05, "bonded": "O to 3 Rh"}, "top": {"eV_against_the_top_on_the_structures_mesh": 0.0, "parting_C13–H15_Å": 1.35, "forming_H15–O21_Å": 1.24, "bonded": "O to 3 Rh"}, "after": {"eV_against_the_top_on_the_structures_mesh": -0.58, "parting_C13–H15_Å": 2.33, "forming_H15–O21_Å": 0.98, "bonded": "O to 2 Rh"}}, "at_the_top": {"bonds_to_the_slab_Å": {"O21–Rh(s)": [2.06, 2.07, 2.17]}, "own_bonds_Å": {"Rh1–N6": 2.06, "C2–N6": 1.44, "N6–C7": 1.32, "C7–C8": 1.49, "Rh1–N12": 2.07, "C7–N12": 1.38, "N12–C13": 1.36, "C13–H15": 1.35, "Rh1–C17": 1.87, "C17–O18": 1.15, "Rh1–C19": 1.87, "C19–O20": 1.15, "H15–O21": 1.24}, "bader_charge_e": 0.08, "bader_charges_e": {"Rh1": 0.68, "C2": 0.36, "N6": -1.1, "C7": 1.0, "C8": 0.01, "N12": -1.1, "C13": 0.36, "C17": 1.03, "O18": -1.09, "C19": 1.02, "O20": -1.08, "O21": -0.8}, "work_function_eV": {"the_layer_alone": 6.56, "with_it": 5.08}, "wavenumbers_cm-1": "1223i 19 24 31 49 69 73 80 87 94 110 126 153 186 231 242 255 292 318 331 339 364 440 451 465 474 509 518 552 564 597 602 615 795 927 1006 1016 1075 1100 1105 1129 1203 1237 1278 1360 1372 1402 1414 1419 1427 1444 1458 1558 2016 2059 2925 2945 2960 2995 3001 3033 3059 3064", "to_the_nearest_spectators_Å": ["H11–O(l) 2.26", "H5–O(l) 2.48", "H5–O(l) 2.71"], "structure_Å": "Rh1 0.00 0.00 3.61; C2 -0.40 3.24 3.90; H3 0.17 4.12 3.58; H4 -0.74 3.38 4.94; H5 -1.29 3.16 3.26; N6 0.36 2.02 3.80; C7 1.68 1.93 3.80; C8 2.69 3.01 3.91; H9 3.14 3.00 4.91; H10 2.24 3.99 3.73; H11 3.49 2.86 3.17; N12 1.98 0.59 3.72; C13 3.24 0.07 3.67; H14 4.05 0.70 4.06; H15 3.67 -0.06 2.40; H16 3.30 -0.99 3.94; C17 0.09 -1.87 3.58; O18 0.18 -3.01 3.63; C19 -1.86 -0.10 3.58; O20 -3.01 -0.14 3.58; O21 4.14 -0.25 1.28; Rh(s) 2.90 -0.99 -0.19; Rh(s) 4.23 1.22 -0.19; Rh(s) 5.50 -1.03 -0.22; O(l) 4.27 2.75 1.05; O(l) -1.17 4.41 1.11; O(l) -2.44 1.97 1.11"}}, "notes": ["Some of the clean face's values are from a cell of another width.", "The two faces' tops are bound in unlike ways, so their difference includes a change of path."], "notes_on_the_results": {"doubts": ["Rh(Me-amd)(CO)2* on the clean face has a ligand that touches its Rh only by another atom than the usual C, which is 2.60 Å away."]}, "run_times": ["a search for a fragment's layers with the learned potential PET-MAD (133 atoms): 1,316 s on 16 vCPUs (AMD EPYC).", "anneals by molecular dynamics, and relaxations with a learned potential, and not DFT (116 atoms): 147 s on one shared H100.", "relaxations with a learned potential, and not DFT (116 atoms): 1 s on one shared H100.", "rev-vdW-DF2 relaxation of a slab in our DFT code, 4 runs (116 atoms): 80 to 96 s each on 16 vCPUs (AMD EPYC).", "rev-vdW-DF2 single point on a slab in our DFT code, with a search for lower electronic states, 4 runs (116 to 137 atoms): 46 to 1,020 s each on 16 vCPUs (AMD EPYC).", "a search for a fragment's poses with the learned potential PET-MAD (120 atoms): 2,304 s on 16 vCPUs (AMD EPYC).", "a search for a step's saddles with the learned potential PET-MAD, 2 runs (121 to 137 atoms): 1,305 to 2,967 s each on 16 vCPUs (AMD EPYC).", "a search for a fragment's poses among spectators with the learned potential PET-MAD (136 atoms): 1,751 s on 16 vCPUs (Intel Xeon).", "rev-vdW-DF2 search for a saddle and its ends in our DFT code, with the learned potential PET-MAD choosing the steps (137 atoms): 7,870 s on 16 vCPUs (Intel Xeon).", "r²SCAN+rVV10 single point on a slab in our DFT code, with a search for lower electronic states, 2 runs (116 to 137 atoms): 272 to 363 s each on 16 vCPUs (AMD EPYC).", "optB88-vdW single point on a slab in our DFT code, with a search for lower electronic states, 2 runs (116 to 137 atoms): 91 to 452 s each on 16 vCPUs (AMD EPYC, Intel Xeon).", "RPBE single point on a slab in our DFT code, with a search for lower electronic states, 2 runs (116 to 137 atoms): 90 to 484 s each on 16 vCPUs (Intel Xeon).", "rev-vdW-DF2 force constants of an adsorbate by finite differences in our DFT code, 4 runs (137 atoms): 1,382 to 4,305 s each on 16 vCPUs (AMD EPYC, Intel Xeon)."]}